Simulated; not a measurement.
{"formula": "AgAu2Zn5", "space_group": "I4/mmm", "property": "electric field gradients and quadrupole couplings", "method": {"name": "r²SCAN", "program": "dft", "known_error": "These runs use's own PAW data, which differ from the ground state's."}, "notes": ["The gradients are for atoms at rest. Vzz is the tensor's principal value of largest size. A coupling is the size of eQVzz/h, for the isotope's tabulated quadrupole moment Q (Stone, IAEA, INDC(NDS)-0833, 2021). A site's number counts its element's sites in the structure's order.", "Spin–orbit coupling is left out, which can move the gradients at and beside Au. In our tests it moved some heavy elements' by next to nothing, and Bi's in Bi₂Se₃ by over half."], "caution": "Some of these results are doubtful; see the notes after them.", "values": {"sites": {"Ag": {"Vzz_1e21_V_per_m2": -3.34, "asymmetry": 0.0}, "Au": {"Vzz_1e21_V_per_m2": -6.47, "asymmetry": 0.0, "Vzz_axis": "along c (along its bonds to Ag and Zn)", "isotope": "197Au", "quadrupole_coupling_size_MHz": 85.6, "highest_NQR_line_MHz": 42.8}, "Zn1": {"Vzz_1e21_V_per_m2": -2.65, "asymmetry": 0.0, "isotope": "67Zn", "quadrupole_coupling_size_MHz": 7.82, "highest_NQR_line_MHz": 2.35}, "Zn2": {"Vzz_1e21_V_per_m2": -1.08, "asymmetry": 0.27, "isotope": "67Zn", "quadrupole_coupling_size_MHz": 3.18, "highest_NQR_line_MHz": 0.94}}}, "structure": {"cell": {"a": 4.585, "c": 11.627}, "sites": [["Ag", "2a", 0, 0, 0], ["Au", "4e", 0, 0, 0.2561], ["Zn", "2b", 0, 0, 0.5], ["Zn", "8g", 0, 0.5, 0.124]], "relaxed_in": "r²SCAN", "starting_structure": "a calculated one from the Alexandria database"}, "ground_state": {"method": "r²SCAN", "program": "dft", "energy_above_hull_meV_per_atom": 56, "magnetic_order": "none"}, "notes_on_the_results": {"notes": ["By Löwdin's projections in the DFT code, Au's d orbitals hold 9.78 electrons, and dxy + dx²−y² − (dxz + dyz)/2 − dz² is +0.01, with z along the axis of Vzz. These counts move charge from anions to cations, so they compare only between sites with like neighbours, and to about 0.03 electron. A positive imbalance makes Vzz more positive, but uneven p orbitals, which aren't counted, often outweigh it.", "The gradient at Au is less sure than the known error says. Those of linear gold(I) were 11 to 38% too small, and those of square-planar gold(III) up to 1.9 mm/s off, most of all where the measured one is near zero.", "At Ag, Zn1 and Zn2, a coarser mesh of k-points may change the gradient by up to a quarter, or by 0.04 × 10²¹ V/m² where it is small.", "The remaining notes are on the crystal's structure and ground state.", "The crystal's relaxation moved far from the starting structure."]}, "run_times": {"this_property": ["r²SCAN single point with electric field gradients (8 atoms, 3,888 k-points): 45 s on 4 vCPUs (Intel Xeon).", "r²SCAN single point with electric field gradients on a coarser k-mesh as a check (8 atoms, 1,600 k-points): 27 s on 4 vCPUs (Intel Xeon).", "r²SCAN single point (8 atoms, 800 k-points): 22 s on 4 vCPUs (AMD EPYC).", "Together these used 6.3 vCPU-minutes."]}}